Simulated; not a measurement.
{"formula": "Sn2S3", "space_group": "P2_1/m", "property": "Mössbauer parameters", "of": {"nucleus": "119Sn"}, "method": {"name": "r²SCAN+rVV10", "program": "dft", "known_error": "In our tests its isomer shifts missed 27 measured ones by 0.12 mm/s on average, and its splittings were typically a quarter off, and too large for tin(II)."}, "notes": ["The parameters are for atoms at rest. Velocities are for the γ ray of 23.87 keV. The splitting has the sign of eQVzz, for the excited level's tabulated quadrupole moment Q of −132 mb (Stone, IAEA, INDC(NDS)-0833, 2021). A site's number counts its element's sites in the structure's order.", "The isomer shift is against CaSnO₃ or SnO₂, from the density at the nucleus by a straight line that is fitted to the measured shifts of 27 sites. How well it ranks similar crystals hasn't been tested.", "Spin–orbit coupling is left out, which can move the gradients at and beside Sn. In our tests it moved some heavy elements' by next to nothing, and Bi's in Bi₂Se₃ by over half."], "caution": "The crystal's structure or ground state is in some doubt; see the notes after the results.", "structure": {"cell": {"a": 7.651, "b": 3.755, "c": 8.511, "beta": 98.19}, "sites": [["Sn", "2e", 0.1163, 0.25, 0.3408], ["Sn", "2e", 0.6715, 0.25, 0.1319], ["S", "2e", 0.1152, 0.25, 0.8987], ["S", "2e", 0.5564, 0.25, 0.8297], ["S", "2e", 0.7972, 0.25, 0.4401]], "relaxed_in": "r²SCAN+rVV10", "starting_structure": "a calculated one from the Alexandria database"}, "values": {"sites": {"Sn1": {"isomer_shift_mm_per_s": 3.56, "quadrupole_splitting_mm_per_s": 0.79, "Vzz_1e21_V_per_m2": -9.39, "asymmetry": 0.3, "Vzz_axis": "at 53° to its shortest bond (to S)"}, "Sn2": {"isomer_shift_mm_per_s": 1.29, "quadrupole_splitting_mm_per_s": -0.64, "Vzz_1e21_V_per_m2": 7.34, "asymmetry": 0.6, "Vzz_axis": "at 83° to its shortest bond (to S)"}}, "mean_isomer_shift_mm_per_s": 2.43}, "ground_state": {"method": "r²SCAN+rVV10", "program": "dft", "energy_above_hull_meV_per_atom": 72, "magnetic_order": "none"}, "notes_on_the_results": {"notes": ["By Löwdin's projections, Sn1's valence shell holds 1.84 s and 1.65 p electrons, of which the p orbital along the axis of Vzz holds 0.64 electrons, and the two across it 0.51 each on average; Sn2's valence shell holds 1.21 s and 1.98 p electrons, of which the p orbital along the axis of Vzz holds 0.64 electrons, and the two across it 0.67 each on average. These counts move charge from anions to cations, so they compare only between sites with like neighbours, and to about 0.03 electron. In our tests an imbalance of under 0.2 electron followed the gradient poorly. In a few test crystals an s electron was worth about +3.6 mm/s of shift, and a p electron −0.4.", "The remaining notes are on the crystal's structure and ground state.", "The crystal lies 72 meV per atom above another structure of this formula, a measured one (COD 9011236) in space group Pnma.", "At its size, the gap in r²SCAN+rVV10 is typically 20 to 40% too narrow, by our tests, and can be under half the real one."]}, "run_times": {"this_property": ["r²SCAN+rVV10 single point with electric field gradients (10 atoms, 150 k-points): 15 s on 4 vCPUs (AMD EPYC).", "r²SCAN+rVV10 single point (10 atoms, 150 k-points): 22 s on 4 vCPUs (AMD EPYC).", "Together these used 2.5 vCPU-minutes."]}}